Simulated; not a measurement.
{"material": "amorphous La₀.₆Ba₀.₄O₁.₃ on Ge", "family": "amorphous insulators on silicon, germanium and other cubic channels", "design": {"channel": "Ge", "host": "La", "guest": "Ba", "share": 0.4, "nitrogen": 0}, "what": "one periodic stack of amorphous La₀.₆Ba₀.₄O₁.₃ and Ge(001), with two interfaces", "formula": "Ba19La28Ge88O77", "method": "A stack is periodic, with two abrupt interfaces on Ge(001), and has no native oxide, interlayer, hydrogen or fixed charge. The insulator has just enough extra anions to take the electrons of the faces' cut bonds. The insulator was melted and quenched between the faces by the learned potential PET-MAD, with every mass set to 25 u, under restraints that keep the channel whole, its back bonds free of anions, the anions apart and the film unpolarised. Then r²SCAN relaxed it for up to about eight steps at one k-point, with the channel's inner planes held, and lined up the two sides by the potentials at their atoms. The insulator's edges are medians over 6 cells of the glass alone, which PET-MAD quenched and r²SCAN relaxed. They are from PBE0 with 1/ε∞ of exact exchange, in one snapshot of PET-MAD's zero-point and 300 K vibrations. The channel's edges are HSE06's at r²SCAN's lattice, with the valence edge raised as spin–orbit coupling raises r²SCAN's. The code is our DFT code, but for the channel's lattice and spin–orbit shift and the glass's ε∞, which are VASP's.", "check_against_measurements": {"summary": "This method failed its check, against internal photoemission from one group on 12 channels and photoemission from seven groups on silicon. Between channels, a change in the insulator's conduction edge over the channel's valence edge was 0.68 eV off (root mean square), where 0.5 was allowed and predicting no change gives 0.70. A change of insulator was 0.69 eV off for electrons, against 0.64, and 0.87 for holes, against 0.92. Without silica, both were about twice as far off as predicting no change. Against internal photoemission, the conduction edges of insulators other than silica lay 0.5 eV too low on silicon, on average, and 0.5 eV too high on germanium. Barriers for holes were 0.7 eV too high on average, and Al₂O₃'s and HfO₂'s on silicon 0.9 to 2.3 eV too high. Nine of the alloy channels weren't compared, SiGe among them. The channel's gap, which the barrier for electrons subtracts, is unchecked, as are the density, the permittivity and the bonds.", "properties": {}}, "caveats": ["The potential feels no long-range field, and it sets where the ions near the interface end up, and so the interface's dipole. Melting eight pairs again in r²SCAN moved their mean barriers by up to 0.7 eV, and the standard errors leave that out.", "A stack has a gap if r²SCAN gives it over 0.3 eV at its one k-point. The others are averaged in, and the mean is unsound if they are the majority.", "By our own rule, a cell is partly crystallised if its cations' strongest Bragg peak is over half a perfect crystal's. Glassy ones have 0.15 to 0.4 of it, and some lie between.", "The hybrid's gaps of these glasses can miss those of real films by about 2 eV either way. Silica's is 9.9 eV against a measured 8.9 (Afanas'ev and Stesmans, 2000)."], "against_photoemission": "This very pair wasn't compared. In the check's Hf₂La₂O₇ on Ge, the insulator's conduction edge over the channel's valence edge is 0.71 eV above one group's measured value, and the barrier for holes is 0.65 eV below what follows from that group's gap of the insulator. This design may miss by another amount.", "this_stack": {"electron_barrier_ev": 2.57, "hole_barrier_ev": 1.321, "r2scan_gap_at_one_k_point_ev": 0.249}, "mean_of_all_stacks": {"electron_barrier_ev": 2.365, "hole_barrier_ev": 1.526, "percent_with_a_gap": 50.0}, "partly_crystallised": false, "strongest_bragg_peak_of_the_cations": 0.325, "mean_atom_of_the_channel_faces": {"bonds_to_insulator_anions": 1.938, "bonds_to_insulator_cations": 0.0, "bonds_along_the_face": 0.0, "share_with_under_four_bonds": 0.062}, "largest_force_left_ev_angstrom": 0.317, "quench_ps": 13.8, "structure_from_learned_potential": {"lattice_angstrom": [[11.361, 0.0, 0.0], [0.0, 11.361, 0.0], [0.0, 0.0, 36.232]], "sites_fractional": [["Ge", 0.0099, 0.0228, 0.3888], ["Ge", 0.2339, 0.2175, 0.3962], ["Ge", 0.9782, 0.4811, 0.3913], ["Ge", 0.281, 0.7761, 0.3939], ["Ge", 0.4913, 0.9873, 0.3933], ["Ge", 0.7637, 0.2589, 0.3992], ["Ge", 0.5209, 0.5138, 0.3892], ["Ge", 0.7327, 0.7281, 0.3913], ["Ge", 0.1293, 0.3685, 0.3563], ["Ge", 0.3765, 0.1232, 0.3537], ["Ge", 0.1298, 0.877, 0.3545], ["Ge", 0.3821, 0.6327, 0.3532], ["Ge", 0.6334, 0.3657, 0.3539], ["Ge", 0.8735, 0.1418, 0.3525], ["Ge", 0.6248, 0.8744, 0.3532], ["Ge", 0.877, 0.6247, 0.3513], ["Ge", 0.0043, 0.2548, 0.3133], ["Ge", 0.2508, 0.0, 0.3141], ["Ge", 0.0045, 0.7532, 0.3147], ["Ge", 0.2515, 0.5018, 0.3164], ["Ge", 0.5005, 0.2506, 0.3148], ["Ge", 0.7533, 0.0032, 0.3152], ["Ge", 0.5024, 0.7523, 0.3128], ["Ge", 0.7491, 0.4981, 0.3137], ["Ge", 0.125, 0.125, 0.2744], ["Ge", 0.375, 0.375, 0.2744], ["Ge", 0.125, 0.625, 0.2744], ["Ge", 0.375, 0.875, 0.2744], ["Ge", 0.625, 0.125, 0.2744], ["Ge", 0.875, 0.375, 0.2744], ["Ge", 0.625, 0.625, 0.2744], ["Ge", 0.875, 0.875, 0.2744], ["Ge", 0.0, 0.0, 0.2352], ["Ge", 0.25, 0.25, 0.2352], ["Ge", 0.0, 0.5, 0.2352], ["Ge", 0.25, 0.75, 0.2352], ["Ge", 0.5, 0.0, 0.2352], ["Ge", 0.75, 0.25, 0.2352], ["Ge", 0.5, 0.5, 0.2352], ["Ge", 0.75, 0.75, 0.2352], ["Ge", 0.125, 0.375, 0.196], ["Ge", 0.375, 0.125, 0.196], ["Ge", 0.125, 0.875, 0.196], ["Ge", 0.375, 0.625, 0.196], ["Ge", 0.625, 0.375, 0.196], ["Ge", 0.875, 0.125, 0.196], ["Ge", 0.625, 0.875, 0.196], ["Ge", 0.875, 0.625, 0.196], ["Ge", 0.0, 0.25, 0.1568], ["Ge", 0.25, 0.0, 0.1568], ["Ge", 0.0, 0.75, 0.1568], ["Ge", 0.25, 0.5, 0.1568], ["Ge", 0.5, 0.25, 0.1568], ["Ge", 0.75, 0.0, 0.1568], ["Ge", 0.5, 0.75, 0.1568], ["Ge", 0.75, 0.5, 0.1568], ["Ge", 0.125, 0.125, 0.1176], ["Ge", 0.375, 0.375, 0.1176], ["Ge", 0.125, 0.625, 0.1176], ["Ge", 0.375, 0.875, 0.1176], ["Ge", 0.625, 0.125, 0.1176], ["Ge", 0.875, 0.375, 0.1176], ["Ge", 0.625, 0.625, 0.1176], ["Ge", 0.875, 0.875, 0.1176], ["Ge", 0.0012, 0.9955, 0.0746], ["Ge", 0.2463, 0.2563, 0.0775], ["Ge", 0.9977, 0.5014, 0.0782], ["Ge", 0.2483, 0.7536, 0.0748], ["Ge", 0.4927, 0.0037, 0.0785], ["Ge", 0.7575, 0.2436, 0.0767], ["Ge", 0.501, 0.4959, 0.0763], ["Ge", 0.7492, 0.7522, 0.0783], ["Ge", 0.1126, 0.3733, 0.0375], ["Ge", 0.3738, 0.1336, 0.0387], ["Ge", 0.1292, 0.8804, 0.0303], ["Ge", 0.3661, 0.615, 0.0364], ["Ge", 0.6346, 0.3692, 0.0378], ["Ge", 0.8705, 0.1118, 0.0334], ["Ge", 0.6095, 0.8682, 0.0411], ["Ge", 0.882, 0.6346, 0.0392], ["Ge", 0.0101, 0.2322, 0.9955], ["Ge", 0.2413, 0.0404, 0.9937], ["Ge", 0.0112, 0.7346, 0.9925], ["Ge", 0.2188, 0.5118, 0.9971], ["Ge", 0.5232, 0.2305, 0.9991], ["Ge", 0.71, 0.9963, 0.998], ["Ge", 0.5111, 0.7235, 0.9997], ["Ge", 0.7494, 0.5159, 0.0014], ["O", 0.5337, 0.3143, 0.5726], ["O", 0.1685, 0.1636, 0.5404], ["La", 0.6074, 0.1224, 0.5597], ["O", 0.9164, 0.3688, 0.8197], ["O", 0.6836, 0.1035, 0.7839], ["La", 0.2071, 0.8458, 0.5808], ["Ba", 0.7345, 0.4187, 0.5582], ["O", 0.8658, 0.8973, 0.7785], ["O", 0.006, 0.7614, 0.5761], ["O", 0.6133, 0.9905, 0.7083], ["La", 0.3448, 0.9892, 0.8349], ["O", 0.9048, 0.6197, 0.5106], ["O", 0.9934, 0.9267, 0.6978], ["O", 0.987, 0.5709, 0.7754], ["La", 0.0177, 0.3584, 0.7577], ["La", 0.3374, 0.3559, 0.8313], ["Ba", 0.6893, 0.2908, 0.8219], ["Ba", 0.0178, 0.7711, 0.4591], ["O", 0.3487, 0.5831, 0.8373], ["O", 0.1267, 0.1083, 0.4104], ["O", 0.0312, 0.6463, 0.859], ["O", 0.7945, 0.5142, 0.9543], ["O", 0.6607, 0.6232, 0.8873], ["O", 0.3206, 0.043, 0.9519], ["O", 0.6807, 0.4458, 0.6399], ["O", 0.8747, 0.6626, 0.6635], ["Ba", 0.0224, 0.4769, 0.9206], ["O", 0.3305, 0.8499, 0.8867], ["La", 0.3666, 0.68, 0.6469], ["O", 0.2294, 0.4654, 0.526], ["La", 0.9992, 0.1734, 0.5771], ["O", 0.5678, 0.1135, 0.6206], ["La", 0.9477, 0.8506, 0.6397], ["O", 0.5987, 0.8088, 0.7929], ["Ba", 0.8027, 0.13, 0.9215], ["O", 0.9802, 0.4206, 0.5822], ["La", 0.1695, 0.622, 0.809], ["O", 0.614, 0.1124, 0.9796], ["O", 0.0247, 0.2263, 0.6356], ["La", 0.3244, 0.2914, 0.5529], ["O", 0.6911, 0.41, 0.4881], ["Ba", 0.187, 0.089, 0.6613], ["O", 0.1762, 0.7739, 0.7688], ["La", 0.0605, 0.9478, 0.7705], ["Ba", 0.0522, 0.6647, 0.7143], ["Ba", 0.3801, 0.8127, 0.7358], ["O", 0.2134, 0.4306, 0.7823], ["La", 0.8691, 0.556, 0.8247], ["O", 0.0243, 0.152, 0.7691], ["O", 0.1395, 0.9729, 0.8301], ["O", 0.9438, 0.7572, 0.9491], ["La", 0.8205, 0.7919, 0.5488], ["O", 0.4646, 0.5869, 0.7541], ["O", 0.6615, 0.6597, 0.5633], ["La", 0.4727, 0.9449, 0.9205], ["La", 0.5395, 0.939, 0.6491], ["O", 0.7667, 0.8541, 0.6138], ["O", 0.1168, 0.4273, 0.7033], ["O", 0.6409, 0.6061, 0.4066], ["O", 0.6398, 0.9092, 0.5211], ["Ba", 0.8289, 0.1011, 0.7267], ["O", 0.4829, 0.2971, 0.7916], ["O", 0.8808, 0.0182, 0.867], ["O", 0.495, 0.7601, 0.9522], ["O", 0.214, 0.6492, 0.6026], ["Ba", 0.8923, 0.3934, 0.6576], ["La", 0.7941, 0.537, 0.462], ["Ba", 0.714, 0.804, 0.7321], ["La", 0.7246, 0.954, 0.8242], ["O", 0.4833, 0.2932, 0.7071], ["O", 0.3892, 0.4796, 0.6573], ["O", 0.1339, 0.1475, 0.9779], ["O", 0.4517, 0.4644, 0.4287], ["O", 0.5698, 0.7326, 0.6718], ["O", 0.5664, 0.0431, 0.4314], ["La", 0.6956, 0.6512, 0.6309], ["La", 0.4959, 0.7757, 0.5395], ["O", 0.2669, 0.647, 0.7002], ["O", 0.0114, 0.5444, 0.4343], ["O", 0.4827, 0.2994, 0.9579], ["O", 0.2909, 0.2576, 0.4388], ["O", 0.1651, 0.3526, 0.8819], ["La", 0.7351, 0.7192, 0.9355], ["La", 0.5043, 0.1344, 0.7495], ["O", 0.7201, 0.924, 0.9544], ["O", 0.8893, 0.9034, 0.5008], ["O", 0.3165, 0.1648, 0.863], ["O", 0.6921, 0.5169, 0.7961], ["Ba", 0.6425, 0.4448, 0.7285], ["O", 0.779, 0.7625, 0.4369], ["La", 0.6103, 0.4277, 0.9185], ["O", 0.954, 0.2819, 0.9537], ["Ba", 0.2413, 0.4886, 0.4568], ["O", 0.4389, 0.1623, 0.5161], ["O", 0.794, 0.1878, 0.558], ["O", 0.252, 0.4562, 0.9532], ["Ba", 0.1765, 0.4206, 0.6348], ["O", 0.7202, 0.3061, 0.8907], ["O", 0.8387, 0.3261, 0.7234], ["Ba", 0.27, 0.0468, 0.4884], ["La", 0.7514, 0.9586, 0.4644], ["La", 0.2989, 0.2686, 0.9207], ["O", 0.9318, 0.9609, 0.4251], ["O", 0.3095, 0.2566, 0.6171], ["Ba", 0.3491, 0.6255, 0.906], ["O", 0.5608, 0.9884, 0.8677], ["O", 0.2992, 0.8503, 0.5263], ["O", 0.3466, 0.9023, 0.6664], ["O", 0.8584, 0.3899, 0.4086], ["Ba", 0.0413, 0.1838, 0.8438], ["La", 0.3275, 0.4629, 0.7235], ["Ba", 0.0586, 0.8615, 0.8847], ["O", 0.4362, 0.4034, 0.8879], ["Ba", 0.5288, 0.2712, 0.4595], ["O", 0.6301, 0.6204, 0.9879], ["La", 0.5345, 0.6308, 0.8123], ["La", 0.5052, 0.3129, 0.6389], ["O", 0.0826, 0.9848, 0.6089], ["La", 0.0691, 0.5647, 0.5536], ["O", 0.4432, 0.8186, 0.5953], ["O", 0.2251, 0.7123, 0.4333], ["O", 0.1167, 0.6223, 0.9783], ["O", 0.3576, 0.0164, 0.771], ["O", 0.3798, 0.889, 0.4116]]}, "structure_after_r2scan": {"lattice_angstrom": [[11.361, 0.0, 0.0], [0.0, 11.361, 0.0], [0.0, 0.0, 36.232]], "sites_fractional": [["Ge", 0.0072, 0.0227, 0.3903], ["Ge", 0.2307, 0.219, 0.3977], ["Ge", 0.9764, 0.4826, 0.3927], ["Ge", 0.2792, 0.7761, 0.396], ["Ge", 0.4891, 0.9885, 0.3942], ["Ge", 0.764, 0.2595, 0.4028], ["Ge", 0.518, 0.5135, 0.3921], ["Ge", 0.7304, 0.7259, 0.3935], ["Ge", 0.1268, 0.3699, 0.3569], ["Ge", 0.374, 0.1243, 0.3544], ["Ge", 0.1282, 0.8769, 0.3541], ["Ge", 0.3795, 0.6314, 0.3533], ["Ge", 0.6321, 0.3652, 0.3543], ["Ge", 0.8688, 0.1411, 0.3523], ["Ge", 0.6249, 0.8745, 0.3545], ["Ge", 0.8739, 0.6243, 0.3523], ["Ge", 0.003, 0.2531, 0.3141], ["Ge", 0.2509, 0.0002, 0.3145], ["Ge", 0.0024, 0.7514, 0.3149], ["Ge", 0.2502, 0.5002, 0.3164], ["Ge", 0.4995, 0.2505, 0.3151], ["Ge", 0.7522, 0.0014, 0.3153], ["Ge", 0.5026, 0.7522, 0.3138], ["Ge", 0.7474, 0.4975, 0.3144], ["Ge", 0.125, 0.125, 0.2744], ["Ge", 0.375, 0.375, 0.2744], ["Ge", 0.125, 0.625, 0.2744], ["Ge", 0.375, 0.875, 0.2744], ["Ge", 0.625, 0.125, 0.2744], ["Ge", 0.875, 0.375, 0.2744], ["Ge", 0.625, 0.625, 0.2744], ["Ge", 0.875, 0.875, 0.2744], ["Ge", 0.0, 0.0, 0.2352], ["Ge", 0.25, 0.25, 0.2352], ["Ge", 0.0, 0.5, 0.2352], ["Ge", 0.25, 0.75, 0.2352], ["Ge", 0.5, 0.0, 0.2352], ["Ge", 0.75, 0.25, 0.2352], ["Ge", 0.5, 0.5, 0.2352], ["Ge", 0.75, 0.75, 0.2352], ["Ge", 0.125, 0.375, 0.196], ["Ge", 0.375, 0.125, 0.196], ["Ge", 0.125, 0.875, 0.196], ["Ge", 0.375, 0.625, 0.196], ["Ge", 0.625, 0.375, 0.196], ["Ge", 0.875, 0.125, 0.196], ["Ge", 0.625, 0.875, 0.196], ["Ge", 0.875, 0.625, 0.196], ["Ge", 0.0, 0.25, 0.1568], ["Ge", 0.25, 0.0, 0.1568], ["Ge", 0.0, 0.75, 0.1568], ["Ge", 0.25, 0.5, 0.1568], ["Ge", 0.5, 0.25, 0.1568], ["Ge", 0.75, 0.0, 0.1568], ["Ge", 0.5, 0.75, 0.1568], ["Ge", 0.75, 0.5, 0.1568], ["Ge", 0.125, 0.125, 0.1176], ["Ge", 0.375, 0.375, 0.1176], ["Ge", 0.125, 0.625, 0.1176], ["Ge", 0.375, 0.875, 0.1176], ["Ge", 0.625, 0.125, 0.1176], ["Ge", 0.875, 0.375, 0.1176], ["Ge", 0.625, 0.625, 0.1176], ["Ge", 0.875, 0.875, 0.1176], ["Ge", 0.0029, 0.995, 0.0763], ["Ge", 0.2473, 0.2556, 0.0779], ["Ge", 0.999, 0.5001, 0.0788], ["Ge", 0.2489, 0.7538, 0.076], ["Ge", 0.4937, 0.0033, 0.0791], ["Ge", 0.7549, 0.2475, 0.0778], ["Ge", 0.5, 0.4981, 0.0771], ["Ge", 0.7508, 0.7501, 0.0789], ["Ge", 0.1118, 0.3709, 0.0382], ["Ge", 0.3773, 0.1354, 0.0391], ["Ge", 0.1274, 0.8771, 0.0318], ["Ge", 0.3678, 0.6196, 0.0376], ["Ge", 0.6312, 0.3727, 0.0383], ["Ge", 0.8756, 0.118, 0.0378], ["Ge", 0.6129, 0.869, 0.0428], ["Ge", 0.8826, 0.6306, 0.0396], ["Ge", 0.0042, 0.2326, 0.9957], ["Ge", 0.2365, 0.0407, 0.9978], ["Ge", 0.0177, 0.7231, 0.9931], ["Ge", 0.2251, 0.5067, 0.0002], ["Ge", 0.5313, 0.2274, 0.9989], ["Ge", 0.7279, 0.997, 0.005], ["Ge", 0.5119, 0.7316, 0.0007], ["Ge", 0.7427, 0.5207, 0.0025], ["O", 0.5309, 0.3249, 0.5742], ["O", 0.1609, 0.1737, 0.5458], ["La", 0.6048, 0.1362, 0.5638], ["O", 0.92, 0.4204, 0.8274], ["O", 0.6837, 0.1158, 0.7868], ["La", 0.1898, 0.8647, 0.5896], ["Ba", 0.7284, 0.4316, 0.5628], ["O", 0.8527, 0.8549, 0.7902], ["O", 0.9905, 0.7783, 0.5828], ["O", 0.5975, 0.0057, 0.7109], ["La", 0.308, 0.9836, 0.8269], ["O", 0.9032, 0.6261, 0.5133], ["O", 0.9718, 0.9412, 0.7057], ["O", 0.9961, 0.5975, 0.775], ["La", 0.0072, 0.3832, 0.7632], ["La", 0.3385, 0.3555, 0.8317], ["Ba", 0.7101, 0.324, 0.8156], ["Ba", 0.0144, 0.7763, 0.4624], ["O", 0.3447, 0.5708, 0.839], ["O", 0.1219, 0.1111, 0.4106], ["O", 0.0448, 0.662, 0.8598], ["O", 0.7846, 0.5111, 0.9562], ["O", 0.7012, 0.6308, 0.8863], ["O", 0.3121, 0.0313, 0.9562], ["O", 0.6662, 0.4665, 0.6421], ["O", 0.8441, 0.6855, 0.6673], ["Ba", 0.9774, 0.4551, 0.9072], ["O", 0.3018, 0.838, 0.88], ["La", 0.3492, 0.6916, 0.6523], ["O", 0.22, 0.4793, 0.528], ["La", 0.9925, 0.1948, 0.5858], ["O", 0.5512, 0.1253, 0.6229], ["La", 0.9173, 0.8678, 0.6427], ["O", 0.5566, 0.8362, 0.7963], ["Ba", 0.7533, 0.1171, 0.9183], ["O", 0.9806, 0.4295, 0.5881], ["La", 0.1733, 0.6353, 0.8092], ["O", 0.6275, 0.1077, 0.9876], ["O", 0.0052, 0.2389, 0.6467], ["La", 0.3176, 0.3031, 0.5556], ["O", 0.6952, 0.4062, 0.49], ["Ba", 0.1534, 0.0879, 0.6742], ["O", 0.1869, 0.8176, 0.78], ["La", 0.0248, 0.953, 0.7752], ["Ba", 0.0379, 0.6866, 0.7144], ["Ba", 0.3725, 0.8338, 0.7385], ["O", 0.207, 0.4299, 0.7852], ["La", 0.8649, 0.616, 0.8223], ["O", 0.9872, 0.163, 0.7742], ["O", 0.1145, 0.0027, 0.8326], ["O", 0.9511, 0.7484, 0.9504], ["La", 0.8106, 0.7985, 0.5507], ["O", 0.4468, 0.6056, 0.7577], ["O", 0.6506, 0.6675, 0.563], ["La", 0.435, 0.9347, 0.9139], ["La", 0.5174, 0.9539, 0.653], ["O", 0.7434, 0.8675, 0.614], ["O", 0.1001, 0.4468, 0.7085], ["O", 0.6382, 0.6049, 0.4082], ["O", 0.6356, 0.9155, 0.521], ["Ba", 0.8165, 0.1315, 0.7257], ["O", 0.4922, 0.3276, 0.7935], ["O", 0.8691, 0.022, 0.8678], ["O", 0.4948, 0.7739, 0.9544], ["O", 0.1975, 0.6617, 0.6078], ["Ba", 0.8785, 0.419, 0.6628], ["La", 0.7982, 0.5366, 0.4659], ["Ba", 0.6962, 0.8173, 0.7355], ["La", 0.7091, 0.9611, 0.8274], ["O", 0.479, 0.3086, 0.7088], ["O", 0.3773, 0.4931, 0.6626], ["O", 0.1306, 0.1466, 0.9818], ["O", 0.4493, 0.4657, 0.4314], ["O", 0.5505, 0.7491, 0.679], ["O", 0.5616, 0.0478, 0.4319], ["La", 0.6645, 0.6722, 0.6324], ["La", 0.4859, 0.7885, 0.5439], ["O", 0.2526, 0.6623, 0.7074], ["O", 0.0098, 0.5453, 0.4354], ["O", 0.5076, 0.2808, 0.9548], ["O", 0.2853, 0.2597, 0.4403], ["O", 0.1705, 0.357, 0.8864], ["La", 0.7401, 0.7324, 0.936], ["La", 0.5041, 0.1573, 0.752], ["O", 0.7643, 0.9258, 0.9643], ["O", 0.885, 0.9065, 0.5019], ["O", 0.3375, 0.1421, 0.8693], ["O", 0.6941, 0.5606, 0.7916], ["Ba", 0.6267, 0.48, 0.7263], ["O", 0.7766, 0.7614, 0.4385], ["La", 0.6153, 0.4345, 0.9147], ["O", 0.9427, 0.2753, 0.9548], ["Ba", 0.2333, 0.4889, 0.4594], ["O", 0.4294, 0.1695, 0.5184], ["O", 0.7925, 0.2035, 0.5669], ["O", 0.285, 0.4436, 0.9615], ["Ba", 0.1642, 0.4286, 0.6406], ["O", 0.7342, 0.3215, 0.8873], ["O", 0.8204, 0.3537, 0.7299], ["Ba", 0.2533, 0.0559, 0.495], ["La", 0.7422, 0.9577, 0.4668], ["La", 0.3065, 0.262, 0.9216], ["O", 0.9293, 0.962, 0.4261], ["O", 0.3015, 0.2796, 0.6179], ["Ba", 0.295, 0.5995, 0.9048], ["O", 0.6018, 0.9722, 0.884], ["O", 0.2877, 0.8663, 0.5348], ["O", 0.3168, 0.9118, 0.6646], ["O", 0.8601, 0.3876, 0.4096], ["Ba", 0.0117, 0.1937, 0.8464], ["La", 0.3147, 0.4746, 0.7275], ["Ba", 0.0505, 0.8718, 0.8867], ["O", 0.4328, 0.403, 0.8902], ["Ba", 0.5231, 0.2702, 0.4634], ["O", 0.6328, 0.6329, 0.9907], ["La", 0.5236, 0.6446, 0.8132], ["La", 0.493, 0.3277, 0.6415], ["O", 0.062, 0.0006, 0.6168], ["La", 0.0666, 0.5782, 0.5591], ["O", 0.4522, 0.8108, 0.6021], ["O", 0.2237, 0.7144, 0.4354], ["O", 0.1259, 0.6151, 0.9793], ["O", 0.3419, 0.0559, 0.7692], ["O", 0.3797, 0.8876, 0.4116]]}, "definitions": "The barrier for holes is the channel's valence edge less the insulator's, and that for electrons is the insulator's conduction edge less the channel's. By our own rule, the glass's valence edge passes over one filled level for every 20 anions, which in oxides usually puts it 0.2 to 0.7 eV under the highest, and with nitrogen can put it further. Its conduction edge passes over up to as many empty levels that are spread over fewer than ten atoms.", "run_times": ["r²SCAN and HSE06 on the channel's crystal in our DFT code (8 atoms): 44 s on 16 vCPUs (Intel Xeon).", "melt, quench and vibrations of the glass with PET-MAD, 6 runs (92 atoms): 1,150 to 1,596 s each on 4 vCPUs (AMD EPYC).", "r²SCAN relaxation of the glass in our DFT code, 6 runs (92 atoms): 134 to 683 s each on 16 vCPUs (AMD EPYC, Intel Xeon).", "levels of the glass in our DFT code, once with HSE06 and twice with dielectric-dependent PBE0, 6 runs (92 atoms): 277 to 799 s each on 16 vCPUs (AMD EPYC, Intel Xeon).", "melt and quench of the insulator on the channel with PET-MAD, 10 runs (212 atoms): 581 to 972 s each on 16 vCPUs (AMD EPYC, Intel Xeon).", "r²SCAN relaxation of the stack in our DFT code, 10 runs (212 atoms): 430 to 1,170 s each on 16 vCPUs (AMD EPYC, Intel Xeon)."]}